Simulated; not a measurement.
{"formula": "NiTh(PO4)2", "space_group": "P-3m1", "property": "band gap", "method": {"name": "HSE06, without phonons or spin–orbit coupling, but for the values that name the coupling", "program": "dft", "known_error": "In our tests on 44 magnetic insulators of 3d metals, HSE06 missed the measured gap, mostly an edge of absorption, by 0.7 eV on average, and was usually too wide."}, "notes": ["Whether the gap is direct is judged in the zone of the magnetic cell, which is twice as large as the crystal's primitive cell and folds its bands.", "Excitations within a partly filled d shell can absorb light far below this gap.", "That is with the moments along c, and is only an estimate, since a magnet's band edges may be other states in the two methods.", "The remaining notes are on the crystal's structure and ground state.", "r²SCAN+U can choose the wrong magnetic order, or give one to a crystal that really has none."], "structure": {"cell": {"a": 5.102, "c": 6.673}, "sites": [["Ni", "1a", 0, 0, 0], ["Th", "1b", 0, 0, 0.5], ["P", "2d", "1/3", "2/3", 0.2765], ["O", "2d", "1/3", "2/3", 0.5076], ["O", "6i", 0.168, 0.832, 0.209]], "relaxed_in": "r²SCAN+U (U = 2.4 eV on Ni)", "starting_structure": "a calculated one from the Alexandria database"}, "values": {"band_gap_eV": 5.97, "gap_type": "indirect", "least_direct_gap_eV": 6.01, "band_gap_with_spin_orbit_eV": 5.97, "sizes_of_the_largest_moments_within_atomic_spheres_μB": {"Ni": 1.76}}, "ground_state": {"method": "r²SCAN+U", "program": "dft", "energy_above_hull_meV_per_atom": 38, "band_gap_eV": 4.66, "band_gap_with_spin_orbit_eV": 4.66, "magnetic_order": "antiferromagnetic"}, "notes_on_the_results": {"notes": ["Spin–orbit coupling doesn't change the gap in r²SCAN+U on this structure, and so is taken not to change HSE06's."]}, "run_times": {"this_property": ["HSE06 single point with band energies (24 atoms, 30 k-points, bands at 6 k-points, spin-polarised): 79 s on 16 vCPUs (Intel Xeon)."]}}